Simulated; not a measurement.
{"material": "amorphous Ti₀.₆Ge₀.₄O₂ on GaN", "family": "amorphous insulators on GaN and silicon carbide", "design": {"channel": "GaN", "host": "Ti", "guest": "Ge", "share": 0.4, "nitrogen": 0}, "what": "one cell of amorphous Ti₀.₆Ge₀.₄O₂", "formula": "Ti21Ge14O70", "method": "Quenched from the melt with the learned potential PET-MAD, which also gave the vibrations, and relaxed with its cell in r²SCAN (our DFT code). The gap with vibrations is from one snapshot, so its difference from the gap at rest is noisy. A gap is at Γ. It passes over one filled level for every 20 anions, and up to as many empty ones that are spread over fewer than ten atoms. The optical permittivity is from r²SCAN in VASP.", "check_against_measurements": {"summary": "Barriers for holes were compared with 18 photoemission values from three groups, mostly of simple oxides on GaN. A change of insulator within one group's values was 0.63 eV off, against 1.03 eV for predicting no change, but among the metal oxides alone it was hardly better than predicting no change. Barriers for electrons failed the same check (1.6 eV off, no better than no change), and oxynitrides, the interface's own dipole and the other properties are unchecked.", "properties": {"barrier for holes": {"bar": "missed, with an error in a change of 0.63 eV, where 0.5 was allowed and predicting no change gives 1.03", "least_change_taken_as_resolved": "0.65 eV"}}, "failed": {"barrier for electrons": "an error in a change of 1.63 eV, against a bar of 0.50 and 1.60 for predicting no change"}}, "known_limit": "Against 12 measured cases on GaN and SiC, ten of this method's conduction edges were within about 0.8 eV, as often high as low. MgO's was about 3 eV too low, and that of an oxide of Al and Ti 1.5 eV too high. So a change in the barrier for electrons between insulators was no better than predicting none.", "caveats": ["By our own rule, a cell is partly crystallised if its cations' strongest Bragg peak is over half a perfect crystal's. Glassy ones have 0.15 to 0.4 of it, and some lie between.", "The hybrid's gaps of these glasses can miss those of real films by about 2 eV either way. Silica's is 9.9 eV against a measured 8.9 (Afanas'ev and Stesmans, 2000), and MgO's barriers on GaN are 2.3 eV for holes and 0.1 for electrons, against a measured 1.2 and 2.8 (Supardan and colleagues, 2019)."], "quench_ps": 14.4, "partly_crystallised": false, "density_g_cm3": 3.166, "optical_permittivity_zz": 3.255, "gap_ev": {"r2scan": 3.809, "hse06": 5.069, "dielectric_dependent_pbe0": 6.425, "dielectric_dependent_pbe0_with_vibrations": 6.333}, "cations": {"Ge": {"anions_around": 4.214, "median_bond_angstrom": 1.751}, "Ti": {"anions_around": 4.81, "median_bond_angstrom": 1.843}}, "largest_force_left_ev_angstrom": 0.04, "structure_from_learned_potential": {"lattice_angstrom": [[11.968, 0.0, 0.0], [0.0, 11.968, 0.0], [0.0, 0.0, 11.968]], "sites_fractional": [["O", 0.0658, 0.713, 0.9068], ["O", 0.4718, 0.0451, 0.4273], ["O", 0.4943, 0.3572, 0.0097], ["O", 0.0216, 0.9188, 0.5546], ["O", 0.1165, 0.5071, 0.4844], ["O", 0.5263, 0.9165, 0.9281], ["Ge", 0.2058, 0.3276, 0.7061], ["Ti", 0.4335, 0.478, 0.3129], ["Ti", 0.9473, 0.8185, 0.9313], ["Ge", 0.6566, 0.3563, 0.436], ["Ge", 0.3761, 0.6229, 0.7659], ["Ge", 0.0302, 0.6225, 0.5052], ["Ti", 0.1664, 0.4341, 0.9509], ["O", 0.3477, 0.5385, 0.4208], ["O", 0.0131, 0.1982, 0.0776], ["O", 0.9014, 0.6116, 0.4391], ["Ti", 0.1521, 0.1385, 0.0726], ["O", 0.6964, 0.1854, 0.1927], ["O", 0.7187, 0.6232, 0.6912], ["Ti", 0.9673, 0.1821, 0.7205], ["O", 0.8021, 0.7989, 0.5399], ["O", 0.7665, 0.4121, 0.3565], ["Ti", 0.9212, 0.3017, 0.0203], ["Ge", 0.1986, 0.6985, 0.9895], ["O", 0.0612, 0.9171, 0.3203], ["O", 0.7669, 0.0006, 0.9219], ["O", 0.9549, 0.8233, 0.083], ["O", 0.262, 0.6243, 0.6558], ["O", 0.0214, 0.6325, 0.6508], ["O", 0.1983, 0.4377, 0.8018], ["Ti", 0.6984, 0.6686, 0.078], ["Ti", 0.6781, 0.8833, 0.9003], ["O", 0.3606, 0.0089, 0.0423], ["Ti", 0.2603, 0.9061, 0.1146], ["O", 0.9004, 0.2045, 0.8575], ["O", 0.6277, 0.7609, 0.1747], ["O", 0.7827, 0.5816, 0.168], ["O", 0.6639, 0.2117, 0.4573], ["Ge", 0.8108, 0.7247, 0.4142], ["O", 0.2821, 0.2073, 0.7383], ["O", 0.1829, 0.7707, 0.1172], ["O", 0.8628, 0.2103, 0.6089], ["O", 0.657, 0.4179, 0.5675], ["Ti", 0.2576, 0.5193, 0.5372], ["O", 0.249, 0.6652, 0.8464], ["O", 0.4746, 0.5619, 0.6673], ["O", 0.6902, 0.999, 0.3472], ["Ge", 0.7164, 0.0428, 0.2107], ["O", 0.6461, 0.3985, 0.1559], ["O", 0.4444, 0.7541, 0.7829], ["Ge", 0.613, 0.075, 0.4441], ["O", 0.1946, 0.5581, 0.032], ["O", 0.8862, 0.3753, 0.1493], ["Ti", 0.1259, 0.6935, 0.7472], ["O", 0.6016, 0.5831, 0.003], ["O", 0.6693, 0.0229, 0.5695], ["O", 0.6873, 0.1619, 0.7527], ["O", 0.3358, 0.9204, 0.2465], ["O", 0.3138, 0.8136, 0.9785], ["O", 0.1364, 0.9948, 0.1172], ["Ge", 0.1135, 0.8747, 0.4495], ["O", 0.404, 0.5313, 0.881], ["O", 0.3558, 0.4042, 0.2066], ["O", 0.8594, 0.802, 0.302], ["O", 0.184, 0.1146, 0.9248], ["O", 0.3339, 0.9691, 0.7933], ["Ti", 0.3858, 0.9221, 0.3847], ["Ti", 0.3565, 0.2911, 0.1106], ["Ti", 0.7437, 0.1516, 0.8905], ["Ti", 0.7765, 0.7608, 0.6833], ["O", 0.2782, 0.3816, 0.5921], ["O", 0.6094, 0.9794, 0.1314], ["Ge", 0.7736, 0.4402, 0.2127], ["Ti", 0.2261, 0.0775, 0.7909], ["O", 0.874, 0.0247, 0.702], ["Ge", 0.7638, 0.1061, 0.6403], ["O", 0.6, 0.1441, 0.9629], ["Ge", 0.3992, 0.8635, 0.868], ["O", 0.2571, 0.1924, 0.1693], ["O", 0.7582, 0.2761, 0.9922], ["O", 0.0097, 0.9361, 0.8793], ["Ge", 0.5712, 0.7175, 0.3031], ["O", 0.4804, 0.187, 0.129], ["O", 0.1339, 0.8337, 0.718], ["Ti", 0.0005, 0.9276, 0.7074], ["O", 0.9031, 0.7978, 0.764], ["O", 0.2555, 0.9119, 0.4648], ["O", 0.5267, 0.3801, 0.3764], ["O", 0.1155, 0.728, 0.4504], ["O", 0.6777, 0.8526, 0.7556], ["O", 0.0863, 0.0679, 0.7173], ["Ti", 0.6221, 0.267, 0.0832], ["O", 0.485, 0.8057, 0.3798], ["O", 0.5027, 0.598, 0.2573], ["O", 0.6136, 0.4414, 0.8163], ["Ti", 0.5043, 0.0514, 0.049], ["Ti", 0.6155, 0.5094, 0.6807], ["Ge", 0.5282, 0.4756, 0.9313], ["O", 0.6779, 0.6703, 0.3916], ["O", 0.0656, 0.291, 0.6879], ["O", 0.2479, 0.3198, 0.0026], ["O", 0.7613, 0.7676, 0.9671], ["O", 0.8545, 0.0075, 0.1854], ["O", 0.0178, 0.3986, 0.957], ["Ti", 0.9481, 0.8918, 0.2184]]}, "structure_after_r2scan": {"lattice_angstrom": [[11.273, -0.386, 0.253], [-0.386, 12.12, -0.059], [0.253, -0.059, 12.081]], "sites_fractional": [["O", 0.0374, 0.7068, 0.904], ["O", 0.4823, 0.0506, 0.4096], ["O", 0.5025, 0.3634, 0.0224], ["O", 0.0288, 0.9139, 0.5543], ["O", 0.1087, 0.5018, 0.495], ["O", 0.5029, 0.9053, 0.9417], ["Ge", 0.2543, 0.3269, 0.7089], ["Ti", 0.4365, 0.4847, 0.3223], ["Ti", 0.9188, 0.8137, 0.9179], ["Ge", 0.6739, 0.3686, 0.4411], ["Ge", 0.3607, 0.5951, 0.788], ["Ge", 0.0212, 0.6141, 0.5118], ["Ti", 0.1871, 0.4628, 0.9489], ["O", 0.3537, 0.5584, 0.4276], ["O", 0.9955, 0.2027, 0.0664], ["O", 0.8845, 0.6041, 0.4511], ["Ti", 0.1309, 0.1322, 0.0645], ["O", 0.7248, 0.1726, 0.1587], ["O", 0.7041, 0.6353, 0.694], ["Ti", 0.9875, 0.1791, 0.7237], ["O", 0.7928, 0.8012, 0.5316], ["O", 0.7971, 0.4112, 0.3548], ["Ti", 0.925, 0.3131, 0.0031], ["Ge", 0.1517, 0.6968, 0.0055], ["O", 0.0732, 0.9068, 0.3116], ["O", 0.7565, 0.0098, 0.9218], ["O", 0.8959, 0.7739, 0.0718], ["O", 0.2481, 0.6143, 0.6668], ["O", 0.0039, 0.6261, 0.657], ["O", 0.2738, 0.4361, 0.8037], ["Ti", 0.7435, 0.6811, 0.0848], ["Ti", 0.6595, 0.8904, 0.8902], ["O", 0.33, 0.0117, 0.0383], ["Ti", 0.2325, 0.9098, 0.1194], ["O", 0.905, 0.2037, 0.854], ["O", 0.6513, 0.766, 0.1711], ["O", 0.7961, 0.5892, 0.1898], ["O", 0.6685, 0.2254, 0.451], ["Ge", 0.8063, 0.717, 0.4135], ["O", 0.3285, 0.2077, 0.7319], ["O", 0.1163, 0.7821, 0.1252], ["O", 0.8866, 0.2075, 0.6125], ["O", 0.6769, 0.4208, 0.5756], ["Ti", 0.2589, 0.5185, 0.5437], ["O", 0.2164, 0.6195, 0.8669], ["O", 0.4631, 0.5446, 0.6834], ["O", 0.7193, 0.019, 0.3362], ["Ge", 0.7304, 0.0337, 0.1929], ["O", 0.6537, 0.3856, 0.177], ["O", 0.4103, 0.7421, 0.7876], ["Ge", 0.6308, 0.0863, 0.4324], ["O", 0.1613, 0.5671, 0.0615], ["O", 0.8999, 0.3963, 0.1267], ["Ti", 0.1152, 0.6817, 0.7498], ["O", 0.6527, 0.5735, 0.0134], ["O", 0.6797, 0.0292, 0.5542], ["O", 0.6854, 0.1526, 0.7491], ["O", 0.3307, 0.9227, 0.2341], ["O", 0.2724, 0.8077, 0.9844], ["O", 0.0993, 0.9898, 0.1151], ["Ge", 0.1143, 0.8659, 0.4414], ["O", 0.4236, 0.5595, 0.9196], ["O", 0.3504, 0.3896, 0.2366], ["O", 0.8726, 0.7877, 0.3006], ["O", 0.1884, 0.1408, 0.9204], ["O", 0.3296, 0.9645, 0.8021], ["Ti", 0.394, 0.9252, 0.3686], ["Ti", 0.3548, 0.302, 0.1187], ["Ti", 0.7362, 0.1547, 0.8869], ["Ti", 0.7575, 0.7749, 0.6762], ["O", 0.295, 0.3807, 0.579], ["O", 0.594, 0.9807, 0.1379], ["Ge", 0.7905, 0.4475, 0.2151], ["Ti", 0.2476, 0.0874, 0.7948], ["O", 0.8824, 0.0213, 0.7017], ["Ge", 0.7752, 0.1009, 0.6403], ["O", 0.5822, 0.1414, 0.9639], ["Ge", 0.3754, 0.8514, 0.8724], ["O", 0.2361, 0.1954, 0.1548], ["O", 0.7534, 0.2911, 0.9755], ["O", 0.003, 0.9317, 0.8845], ["Ge", 0.5717, 0.7155, 0.2895], ["O", 0.4746, 0.1878, 0.14], ["O", 0.1368, 0.8225, 0.7224], ["Ti", 0.0131, 0.9242, 0.7046], ["O", 0.8948, 0.8022, 0.7536], ["O", 0.2639, 0.9086, 0.4599], ["O", 0.5422, 0.4099, 0.3909], ["O", 0.111, 0.7216, 0.4509], ["O", 0.6575, 0.8709, 0.743], ["O", 0.1079, 0.0642, 0.7186], ["Ti", 0.6275, 0.2664, 0.089], ["O", 0.4877, 0.81, 0.3604], ["O", 0.4924, 0.5999, 0.2378], ["O", 0.6165, 0.4433, 0.8221], ["Ti", 0.4882, 0.0532, 0.0604], ["Ti", 0.6146, 0.5048, 0.6873], ["Ge", 0.5468, 0.4857, 0.9481], ["O", 0.6631, 0.6639, 0.388], ["O", 0.102, 0.288, 0.7115], ["O", 0.2605, 0.3624, 0.0198], ["O", 0.7398, 0.7767, 0.9361], ["O", 0.8633, 0.9727, 0.1629], ["O", 0.0388, 0.402, 0.929], ["Ti", 0.9644, 0.8655, 0.1984]]}, "run_times": ["r²SCAN and HSE06 on the channel's crystal in our DFT code (4 atoms): 11 s on 16 vCPUs (Intel Xeon).", "melt, quench and vibrations of the glass with PET-MAD, 6 runs (105 atoms): 1,888 to 2,292 s each on 4 vCPUs (AMD EPYC).", "r²SCAN relaxation of the glass in our DFT code, 6 runs (105 atoms): 163 to 594 s each on 16 vCPUs (AMD EPYC, Intel Xeon).", "levels of the glass in our DFT code, once with HSE06 and twice with dielectric-dependent PBE0, 6 runs (105 atoms): 386 to 1,176 s each on 16 vCPUs (AMD EPYC, Intel Xeon).", "melt and quench of the insulator on the channel with PET-MAD, 10 runs (291 atoms): 1,417 to 1,939 s each on 16 vCPUs (AMD EPYC).", "r²SCAN relaxation of the stack in our DFT code, 10 runs (381 atoms): 364 to 1,526 s each on 16 vCPUs (AMD EPYC, Intel Xeon)."]}